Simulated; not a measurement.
{"formula": "Sr4Nb2O9", "space_group": "P6_3/m", "property": "core-level binding energy in X-ray photoemission", "of": {"line": "Nb 3d5/2"}, "method": {"name": "HSE06 without the valence electrons' spin–orbit coupling, with a core electron taken out of one atom in a supercell of 120 atoms, and the valence electrons relaxed (ΔSCF)", "program": "dft", "known_error": "In our tests without moments, this calculation in HSE06 put 15 measured lines of elements past Ti too low by 0.4 to 2.8 eV, so only differences between one element's crystals should be set against measurements."}, "notes": ["The hole leaves the supercell charged. The DFT code adds 0.44 eV for its periodic images, with the electrons' permittivity of 3.3 to 3.7 that it gives in r²SCAN.", "Counted from the valence band's top, an energy tells as much of that top as of the atom's charge, and a spectrum that is counted from the Fermi level would lie higher.", "The energies are the calculation's own, with no measured line to set their scale. In the supercell, the DFT code's search for a lower state of the electrons was off. Satellites, vibrations and surfaces are left out.", "The remaining notes are on the crystal's structure and ground state.", "In a wide-gap oxide of Ti, V, Nb, Ta, Mo or W, the gap in r²SCAN is typically 0 to 15% below the measured edge of absorption, by our tests."], "structure": {"cell": {"a": 5.883, "c": 15.692}, "sites": [["Sr", "2a", 0, 0, 0.25], ["Sr", "2b", 0, 0, 0], ["Sr", "4f", "1/3", "2/3", 0.1389], ["Nb", "4f", "1/3", "2/3", 0.6542], ["O", "6h", 0.448, 0.0374, 0.25], ["O", "12i", 0.0826, 0.3501, 0.6032]], "relaxed_in": "r²SCAN", "starting_structure": "a calculated one from the Materials Project"}, "values": {"binding_energy_from_the_valence_band_top_eV": 202.74, "counted_from": "the valence band's top"}, "ground_state": {"method": "r²SCAN", "program": "dft", "energy_above_hull_meV_per_atom": 0, "magnetic_order": "none"}, "notes_on_the_results": {"notes": ["The same calculation in plain r²SCAN gives 204.59 eV. Part of that difference is the core's own, and alike in all of the element's crystals.", "The remaining notes are on the crystal's structure and ground state.", "The crystal's relaxation began in space group P-1 with 30 atoms in the primitive cell, and ended within 0.03 Å of the higher symmetry of space group P6_3/m."]}, "run_times": {"this_property": ["HSE06 single point (30 atoms, 16 k-points): 27 s on 16 vCPUs (AMD EPYC).", "r²SCAN DFPT permittivity and Born charges with their ground state (30 atoms, 24 k-points, further k-points of its own for the field's response): 42 s on 16 vCPUs (AMD EPYC).", "pydefect, image-charge correction: 1 s on 4 vCPUs (Intel Xeon).", "HSE06 ΔSCF core-level binding energy from a ground state and a spin-polarised core-hole run (120 atoms, 4 k-points): 78 min on 32 vCPUs (Intel Xeon).", "r²SCAN single point (30 atoms, 16 k-points): 18 s on 4 vCPUs (AMD EPYC).", "r²SCAN ΔSCF core-level binding energy from a ground state and a spin-polarised core-hole run (120 atoms, 4 k-points): 3.1 min on 16 vCPUs (AMD EPYC).", "Together these used 43 vCPU-hours."]}}